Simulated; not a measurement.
{"molecule": "SnI", "what": "The cross section and rate for the ionisation of tin monoiodide by electrons, with its polarisability, in the gas", "formula": "ISn", "about": "Each species is calculated as one molecule in vacuum, in its lowest form found. Molecules are chosen to fill series, and some have never been made.", "series": ["The ions of MI, in the gas", "The ions of SnX, in the gas", "The ions of SnHₙI, in the gas", "The ions of SnMeₙI, in the gas", "The ions of SnFₙI, in the gas", "The ions of SnClₙI, in the gas", "The ions of SnBrₙI, in the gas", "The ions of SnIₙ, in the gas"], "method": {"structure": "The lowest form found of the neutral, a doublet, from starts that the learned potential OrbMol-v2 proposed. It was relaxed in ωB97X-D3(BJ), in PySCF.", "cross_section": "The binary-encounter-Bethe (BEB) model of Kim and Rudd (Phys. Rev. A 50, 3954), a formula with no fitted constant, on the binding and kinetic energies of Hartree–Fock orbitals from PySCF 2.15.1. Those are in def2-TZVP. The level with the largest share (93%) of the orbital that ωB97X-D3(BJ)'s ion lacks is moved to ωB97M-V's vertical ionisation energy, as is any that lies above that, and the others keep Hartree–Fock's energies, which are often too deep. The rates depend strongly on those levels, so they're rougher than the peak. It's the total over all the ions that a collision gives, but leaves out excitation followed by autoionisation. Orbitals of like energies are listed together. Atoms beyond Ne have that basis uncontracted, and SBKJC core potentials, after Huo and Kim (Chem. Phys. Lett. 319, 576). Ionisation from those cores is left out.", "on_G₀W₀'s_levels": "The same sum, on ωB97X-D3(BJ)'s orbitals in that basis, with their binding energies from PySCF's G₀W₀ (density-fitted, by analytic continuation), and with no level moved. Each estimates a band of the photoelectron spectrum, without spin–orbit coupling, though beyond about 20 eV a real band often breaks up into satellites. Levels that DFT puts deeper than 40 eV only keep DFT's energies, and are marked so. A level's make-up is Löwdin's, in the free atoms' orbitals. Each spin has levels of its own, which only roughly stand for the ion's multiplets.", "dipole_and_polarisability": "ωB97M-V without its VV10 term, in PySCF, with all electrons in x2c-TZVPPall and diffuse functions. The polarisability is the electronic part alone, from the dipole in small static fields."}, "checks_against_measurements": ["On 13 measured peak cross sections of main-group molecules (etchants, CO2 and halides of Si, Ga, Ge and Sn), BEB on Hartree–Fock's levels is off by a mean of 1.54 Å² (20.6%), and it misses the limits that were set beforehand (20% in values, 50% in their differences, and 85% of those with the right sign). Its mean signed error is -9.8%, and its largest is 3.71 Å². Its differences between related molecules are 38% off, and 10 of the 11 that are clearly not zero have the right sign. On those 13, BEB on G₀W₀'s levels is off by 22.7%, and misses the limits too. On 7 more (alcohols, oxides of nitrogen and C2H2), which are too few to judge, the two are off by 12.5% and 20.6%, or 16.1% and 19.5% with a rough value for SiMe4.", "The rates, and the cross sections away from the peak, aren't checked.", "On 240 measured photoelectron bands up to 20 eV, of 50 small closed-shell molecules with no metal (matched in order), G₀W₀ is off by a mean of 0.24 eV (1.6%) and at most 1.0 eV, which passes the limit of 3% that was set beforehand. On 58 measured first bands of closed shells, many with heavy atoms, G₀W₀ is off by a mean of 0.15 eV (1.3%) and at most 0.5 eV, which passes the limit of 3% that was set beforehand. Radicals' aren't checked.", "On 16 measured polarisabilities (of hydrides, halides, three metallocenes and OsO4), ωB97M-V is off by a mean of 0.31 Å³ (3.6%), which passes the limit of 6% that was set beforehand, as do its trends. It had no case like this one, so this counts as unchecked."], "vertical_ionisation_energy_eV": {"ωB97M-V": 7.06, "PBE0-D3(BJ)": 7.02, "r²SCAN-D4": 7.06, "B2GP-PLYP-D3(BJ)": 6.94, "CCSD(T)": 6.98}, "Hartree–Fock_orbitals_[binding_eV,kinetic_eV,electrons]": [[7.2, 9.8, 1, "moved to the ionisation energy"], [9.7, 11.4, 1], [10.1, 12.1, 4], [10.6, 11.5, 1], [14.5, 8.8, 1], [15.9, 8.2, 1], [24.0, 9.6, 2]], "BEB_cross_section_Å²": {"8 eV": 0.271, "10 eV": 0.846, "12 eV": 2.4, "15 eV": 4.54, "20 eV": 7.18, "30 eV": 9.69, "50 eV": 10.6, "70 eV": 10.0, "100 eV": 8.91, "200 eV": 6.22, "500 eV": 3.31, "1000 eV": 1.93}, "its_peak": {"eV": 47, "Å²": 10.6}, "BEB_rate_coefficient_for_Maxwellian_electrons_m³_per_s": {"kT = 2 eV": {"value": 1.3e-15, "with_the_methods'_highest_and_lowest_ionisation_energies": [1.3e-15, 1.3e-15]}, "kT = 3 eV": {"value": 6.8e-15, "with_the_methods'_highest_and_lowest_ionisation_energies": [6.8e-15, 7e-15]}, "kT = 5 eV": {"value": 3e-14, "with_the_methods'_highest_and_lowest_ionisation_energies": [3e-14, 3.1e-14]}, "kT = 10 eV": {"value": 1.1e-13, "with_the_methods'_highest_and_lowest_ionisation_energies": [1.1e-13, 1.1e-13]}}, "on_G₀W₀'s_levels": {"G₀W₀_levels_[binding_eV,kinetic_eV,electrons,make-up]": [[7.0, 9.8, 1, "83% Sn 5p"], [9.8, 12.1, 3, "79% I 5p"], [10.0, 12.0, 3, "78% I 5p"], [14.1, 8.6, 1, "67% Sn 5s, 27% I 5p"], [14.8, 8.4, 1, "73% Sn 5s, 20% I 5p"], [20.8, 9.8, 2, "86% I 5s"]], "BEB_cross_section_Å²": {"8 eV": 0.303, "10 eV": 0.927, "12 eV": 2.65, "15 eV": 4.88, "20 eV": 7.62, "30 eV": 10.3, "50 eV": 11.2, "70 eV": 10.6, "100 eV": 9.35, "200 eV": 6.5, "500 eV": 3.45, "1000 eV": 2.01}, "its_peak": {"eV": 46, "Å²": 11.2}, "BEB_rate_coefficient_for_Maxwellian_electrons_m³_per_s": {"kT = 2 eV": 1.4e-15, "kT = 3 eV": 7.3e-15, "kT = 5 eV": 3.2e-14, "kT = 10 eV": 1.2e-13}, "agreement": "Its first level, at 6.98 eV, is 1% above ωB97M-V's vertical ionisation energy without its spin–orbit shift. Its peak is 6% above that on Hartree–Fock's levels, and its rate at kT = 3 eV is 8% above theirs."}, "in_ωB97M-V": {"dipole_moment_D": 2.17, "mean_polarisability_Å³": 12.8}, "atoms_in_ωB97X-D3(BJ)_Å": "Sn 0.000 0.000 0.000; I -0.251 -2.637 0.274", "run_times": ["ωB97X-D3(BJ) relaxations of a neutral species, with its vibrations, and its single points in four functionals and with spin–orbit coupling, and its ions at that structure, its Hartree–Fock orbitals and its dipole in small fields, in PySCF (2 atoms): 185 s on 4 vCPUs (Intel Xeon).", "ωB97X-D3(BJ) single points of a neutral and its cation, with the neutral's Hartree–Fock orbitals and G0W0 levels, in PySCF (2 atoms): 29 s on 4 vCPUs (Intel Xeon)."]}